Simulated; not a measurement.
{"formula": "HfMnB4", "space_group": "Pbam", "property": "altermagnetism and spin splitting", "method": {"name": "r²SCAN", "program": "dft", "known_error": "Its classing of a given order agreed with a second analysis for all 137 antiferromagnets in our tests, so it is as sure as the calculated order and structure."}, "notes": ["The values leave out spin–orbit coupling.", "The remaining notes are on the crystal's structure and ground state.", "r²SCAN can give a metal moments that are too large, or that the real one lacks, and can choose the wrong order."], "caution": "The crystal's structure or ground state is in some doubt; see the notes after the results.", "values": {"is_altermagnet": false, "largest_spin_moment_within_a_sphere_μB": 1.65, "best_other_order_less_best_altermagnet_meV_per_magnetic_atom": -15}, "structure": {"cell": {"a": 5.769, "b": 11.157, "c": 3.264}, "sites": [["Hf", "4g", 0.129, 0.1491, 0], ["Mn", "4g", 0.1319, 0.4122, 0], ["B", "4h", 0.0231, 0.6939, 0.5], ["B", "4h", 0.1151, 0.548, 0.5], ["B", "4h", 0.1339, 0.9677, 0.5], ["B", "4h", 0.2095, 0.8134, 0.5]], "relaxed_in": "r²SCAN", "starting_structure": "a calculated one from the Open Quantum Materials Database"}, "ground_state": {"method": "r²SCAN", "program": "dft", "energy_above_hull_meV_per_atom": 35, "magnetic_order": "antiferromagnetic"}, "notes_on_the_results": {"notes": ["In the calculated order, spins are parallel out to 2.48 Å, and opposed in all of the Mn–Mn pairs at 3.26 Å and in all at 4.10 Å. The real crystal's pattern can be another.", "It isn't an altermagnet, since a translation takes one spin's atoms to the other's, which makes the two spins' bands the same at every k-point. Of the orders that were searched, the best altermagnet lies 15 meV per Mn higher. That compares the best order of each sort on the structure and k-points of the search's rougher runs, and so leaves out what each gains by relaxing.", "The remaining notes are on the crystal's structure and ground state.", "Against the structure on which the magnetic orders were first compared, the lowest one's relaxation strains the crystal by up to 1.2%."]}}